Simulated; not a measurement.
{"formula": "Y3ZnAl2", "space_group": "P4/mmm", "property": "surface energy and work function", "of": {"face": "(1 0 0)", "terminations": ["3 Y, with ZnAl2 at 1.78 Å beneath it as cut", "ZnAl2, with 3 Y at 1.78 Å beneath it as cut"]}, "method": {"name": "r²SCAN on a slab", "program": "dft", "known_error": "In our r²SCAN tests, work functions were 0.2 eV too low on average and up to 0.7 (37 faces of 16 crystals), and five elements' mean surface energies within 21% of measurement; compounds' are untested."}, "notes": ["The surface stress is rough: in our test on one face of a metal, it went from 0.8 to 1.9 N/m with the mesh and the thickness.", "The cut breaks 20.5 Y–Al (3.12 to 3.14 Å), 10.2 Y–Zn (3.07 Å) and 7.7 Y–Y (3.56 Å) bonds per nm², for the two new faces together.", "The slab's two sides differ, so its energy and stress are their means, and any pair of numbers is in the order of the terminations.", "The slab is bare and stoichiometric. A learned potential (PET-OMat) chose its cut and starting positions, from which r²SCAN relaxed it, with its middle held. A reconstruction may have been missed, and no other thickness was tried."], "values": {"mean_surface_energy_J_per_m2": 1.47, "work_function_eV": [3.21, 4.21], "mean_tensile_surface_stress_averaged_over_directions_N_per_m": 1.0, "outer_atoms_move_out_from_slab_middle_A": [{"Y": -0.04}, {"Zn": -0.05, "Al": -0.18}]}, "structure": {"cell": {"a": 3.557, "c": 10.994}, "sites": [["Y", "1a", 0, 0, 0], ["Y", "2g", 0, 0, 0.3399], ["Zn", "1d", 0.5, 0.5, 0.5], ["Al", "2h", 0.5, 0.5, 0.1716]], "relaxed_in": "r²SCAN", "starting_structure": "a calculated one from the Alexandria database", "slab": {"atoms": 24, "thickness_A": 14.2, "surface_cell": {"a": 3.56, "b": 10.99, "gamma": 90.0}}}, "ground_state": {"method": "r²SCAN", "program": "dft", "energy_above_hull_meV_per_atom": 15, "magnetic_order": "none"}, "notes_on_the_results": {"notes": ["Another cut of this face gives 1.42 J/m²."]}, "run_times": {"this_property": ["The learned potential PET-OMat, first guess at the structure, which DFT may not use (6 atoms): 7 s on 4 vCPUs (Intel Xeon).", "The learned potential PET-OMat, screening and relaxations of candidate slabs, 4 runs (at most 112 atoms): from 19 s (1 face) to 3.0 min (14 faces) on 16 vCPUs, summing to 4.6 min.", "r²SCAN relaxation in a fixed cell, 3 runs (cell with vacuum): from 62 s (48 atoms, 22 k-points, 7 steps) to 75 s (24 atoms, 44 k-points, 4 steps) on 16 vCPUs, summing to 3.5 min.", "r²SCAN relaxation in a fixed cell (6 atoms, 121 k-points, cell with vacuum, 4 steps): 23 s on 4 vCPUs (Intel Xeon).", "r²SCAN single point, 4 runs: from 19 s (12 atoms, 912 k-points) to 87 s (30 atoms, 64 k-points, cell with vacuum) on 16 vCPUs, summing to 3.8 min.", "r²SCAN single point, 4 runs (6 atoms): from 24 s (256 k-points, cell with vacuum) to 70 s (1,664 k-points) on 4 vCPUs (Intel Xeon), summing to 2.6 min.", "Together these used 3.4 vCPU-hours.", "These runs were for 4 cuts of its faces together."]}}